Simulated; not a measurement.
{"formula": "Pd12Bi3Sb", "space_group": "P4/mmm", "property": "electric field gradients and quadrupole couplings", "method": {"name": "r²SCAN", "program": "dft", "known_error": "In our tests on 74 crystals, 83 quadrupole couplings of various elements lay typically 10% from the measured ones, and within 25% four times in five, though small ones can be far off."}, "notes": ["Spin–orbit coupling is left out, which can move the gradients at and beside Bi and Sb. In our tests it moved some heavy elements' by next to nothing, and Bi's in Bi₂Se₃ by over half."], "caution": "Some of these results are doubtful; see the notes after them.", "structure": {"cell": {"a": 4.084, "c": 16.333}, "sites": [["Pd", "1a", 0, 0, 0], ["Pd", "1b", 0, 0, 0.5], ["Pd", "2g", 0, 0, 0.2535], ["Pd", "4i", 0, 0.5, 0.1263], ["Pd", "4i", 0, 0.5, 0.3811], ["Bi", "1c", 0.5, 0.5, 0], ["Bi", "2h", 0.5, 0.5, 0.2528], ["Sb", "1d", 0.5, 0.5, 0.5]], "relaxed_in": "r²SCAN", "starting_structure": "a calculated one from the Alexandria database"}, "values": {"sites": null}, "ground_state": {"method": "r²SCAN", "program": "dft", "energy_above_hull_meV_per_atom": 42, "magnetic_order": "none"}, "notes_on_the_results": {"notes": ["The gradients are for atoms at rest. Vzz is the tensor's principal value of largest size, in 10²¹ V/m², and η its asymmetry. C_Q is the size of eQVzz/h, for ²⁰⁹Bi, which has spin 9/2 and Q = −422 mb (arXiv:2503.19488). A site's number counts its element's sites in the structure's order. None is given as a value, since a gradient at Bi didn't settle.", "The gradient at Bi1 didn't settle, since its Vzz of about −0.65 changes by 0.41 on a coarser mesh of k-points.", "At Bi2, Vzz = +1.10 along c and η = 0, so ²⁰⁹Bi has C_Q = 11.2 MHz and its highest NQR line at 1.87 MHz. A coarser mesh of k-points changes it by 24%.", "By Löwdin's projections, Bi2's p orbital along the axis of Vzz holds 1.02 electrons, and the two across it 1.02 each on average. These counts move charge from anions to cations, so they compare only between sites with like neighbours, and to about 0.03 electron. In our tests an imbalance of under 0.2 electron followed the gradient poorly.", "Vzz at other sites: Pd1 −8.11, Pd2 −7.19, Pd3 −8.15, Pd4 −7.72, Pd5 −8.10, Sb −1.10. Vzz at Sb is unsure, since it changes much with the k-points.", "At another element's site that isn't called unsure, a coarser mesh of k-points may change the gradient by up to a quarter, or by 0.04 × 10²¹ V/m² where it is small."]}, "run_times": {"this_property": ["r²SCAN single point with electric field gradients (16 atoms, 676 k-points, 800 eV cutoff): 51 s on 16 vCPUs (Intel Xeon).", "r²SCAN single point with electric field gradients (16 atoms, 324 k-points, 800 eV cutoff): 2.3 min on 4 vCPUs (Intel Xeon).", "r²SCAN single point (16 atoms, 768 k-points): 43 s on 16 vCPUs (Intel Xeon).", "Together these used 34 vCPU-minutes."]}}